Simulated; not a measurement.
{"formula": "Ca2Tc2CP2", "space_group": "C2/m", "property": "band gap", "method": {"name": "HSE06, without phonons or spin–orbit coupling", "program": "dft", "known_error": "In our tests HSE06 closed several narrow gaps, of up to 0.3 eV, and an optical one of 0.75 eV. A zero can also be false where the real crystal has a lower symmetry."}, "structure": {"cell": {"a": 11.208, "b": 3.849, "c": 6.886, "beta": 123.65}, "sites": [["Ca", "4i", 0.434, 0, 0.6843], ["Tc", "4i", 0.19, 0, 0.0739], ["C", "2a", 0, 0, 0], ["P", "4i", 0.1822, 0, 0.7232]], "relaxed_in": "r²SCAN", "starting_structure": "a calculated one from the Alexandria database"}, "values": {"band_gap_eV": 0.0}, "ground_state": {"method": "r²SCAN", "program": "dft", "energy_above_hull_meV_per_atom": 0, "band_gap_eV": 0.0, "magnetic_order": "none"}, "run_times": {"this_property": ["HSE06 single point with band energies (7 atoms, 135 k-points, bands at 10 k-points): 18 s on 16 vCPUs (Intel Xeon)."]}}